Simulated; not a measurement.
{"formula": "Ca2GeS4", "space_group": "Fddd", "property": "refractive index and optical absorption", "method": {"name": "r²SCAN+rVV10 by independent particles, moved to HSE06's gap, without excitons, local fields, phonons or spin–orbit coupling", "program": "dft", "known_error": "In our tests on 54 crystals with direct gaps over 1.2 eV, it missed the refractive index measured below the gap by 3% on average, while Abbe numbers were about a quarter too high, and absorption near the edge was often only half the measured."}, "notes": ["The onsets share the error of HSE06's gap. In our tests on 150 semiconductors to which it gave 1 to 4 eV, HSE06 missed the measured gap by 0.3 eV on average, and was up to about 1 eV too narrow in ionic ones.", "The remaining notes are on the crystal's structure and ground state.", "The gap in r²SCAN+rVV10 is typically 20 to 30% too narrow, by our tests."], "caution": "The crystal's structure or ground state is in some doubt; see the notes after the results.", "structure": {"origin_choice": 2, "cell": {"a": 7.536, "b": 12.172, "c": 15.068}, "sites": [["Ca", "16f", 0.125, 0.4278, 0.125], ["Ge", "8a", 0.125, 0.125, 0.125], ["S", "32h", 0.0417, 0.2592, 0.4514]], "relaxed_in": "r²SCAN+rVV10", "starting_structure": "a calculated one from the Alexandria database"}, "values": {"refractive_index_at_long_wavelengths": 2.16, "electronic_permittivity": 4.65, "refractive_index_at_589_nm": 2.24, "refractive_index_at_589_nm_by_polarisation": {"along a": 2.25, "along b": 2.27, "along c": 2.2}, "birefringence_at_long_wavelengths": 0.063, "birefringence_at_589_nm": 0.077, "abbe_number": 19, "onset_of_direct_absorption_at_1_per_μm_eV": 3.53, "onset_above_band_gap_eV": 0.37, "onset_of_direct_absorption_at_10_per_μm_eV": 4.29, "direct_absorption_at_589_nm_per_μm": 0, "efficiency_of_an_ideal_solar_cell_0.5_μm_thick_by_direct_absorption_percent": 1.0}, "ground_state": {"method": "r²SCAN+rVV10", "program": "dft", "energy_above_hull_meV_per_atom": 53, "magnetic_order": "none"}, "notes_on_the_results": {"notes": ["Every transition is moved up by 0.75 eV, which makes the least direct gap 3.19 eV, as in HSE06. The band gap in HSE06 is 3.16 eV, and without phonons nothing is absorbed between the two.", "The transition across r²SCAN+rVV10's least direct gap, at Γ, is forbidden or nearly so: its Kane energy 2|p|²/m is under 0.01 eV. The first transition at that point whose mean Kane energy is 1 eV or more lies 0.29 eV higher.", "Direct absorption that is under 1 per μm, but can still matter in a thick piece, begins at the least direct gap of 3.19 eV.", "Some polarisation reaches 1 per μm at 3.49 eV, and at 3.80 eV all of them do, a spread of 0.31 eV. By axis, it is first reached at 3.49 eV along a, 3.74 eV along b and 3.80 eV along c.", "Up to 10 eV, the mean ε₂, smoothed by 0.1 eV, has a peak of 9.4 at 7.3 eV.", "Sunlight (AM1.5G) offers 1.2 mA/cm² above the band gap of 3.16 eV, of which a film 500 nm thick on a mirror, with no reflection at its front, absorbs 0.4. With only the radiative loss of a perfect absorber with that gap, a film's efficiency would be 1.0%.", "The remaining notes are on the crystal's structure and ground state.", "The crystal lies 53 meV per atom above another structure of this formula, one from the Materials Project in space group Pnma."]}, "run_times": {"this_property": ["HSE06 single point with band energies (14 atoms, 32 k-points, bands at 2 k-points): 23 s on 16 vCPUs (AMD EPYC).", "r²SCAN+rVV10 single point with independent-particle optics (14 atoms, 48 k-points, 24-point k-mesh for the optics, 142 bands, k·p interpolation between the k-points): 83 s on 4 vCPUs (AMD EPYC).", "r²SCAN+rVV10 single point with independent-particle optics (14 atoms, 48 k-points, 1 k-point for the optics, 45 empty bands): 34 s on 4 vCPUs (AMD EPYC).", "Together these used 14 vCPU-minutes."]}}